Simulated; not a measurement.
{"material": "amorphous SiO₂/largely crystalline HfO₂ with an oxide layer of 75% Ba and 25% Gd", "family": "dipole layers between amorphous silica and largely crystalline hafnia", "design": {"dopant": "Gd", "codopant": "Ba", "share": 75}, "added_cations_1e14_per_cm2": {"Ba": 5.44, "Gd": 1.81}, "method": "Learned potentials made this structure. NEP89 quenched the two films, and PET-MAD relaxed them, and then, with every mass set to 25 u, melted the middle of the stack at 5000 K, held it at 3200 K for 4.5 ps, cooled it to 1400 K in 9 ps and then to 100 K, and relaxed it. r²SCAN in VASP at 420 eV (PAW, Γ point, dipole correction) then relaxed it for up to 12 steps, towards 0.12 eV/Å. Atoms tagged 0 stayed where the potentials put them, and those tagged 2 moved as one body. A threshold shift is the vacuum step of a blank, which is the same stack with a layer of HfO₂, less this stack's. The learned potential is poor for open 4f shells, so it melted Y in place of Gd, and only the DFT relaxation tells the two apart. There Gd is trivalent, with its 4f electrons held in the core, so their levels are left out of the gap. Our DFT code has no PAW file of Eu, Gd or Yb with 4f in the core, so VASP calculated these cells. The undoped ones are our DFT code's.", "check_against_measurements": "This method missed its check: for six elements, differences between mean shifts were 0.32 V off, where 0.25 was allowed and predicting no change gives 0.44. That supports a large change's direction, and not its size. The other quantities are unchecked. No measured shift was compared for Ba. Measured with Gd alone, in other stacks: about −0.35 V from a cap of unknown dose, though +0.11 V without the gate's silicon overlayer (Caraveo-Frescas et al., Applied Physics Letters, 2012).", "limits": "There is no silicon channel, gate metal or fixed charge, and the layer was put at the interface by hand. The potentials have no explicit long-range electrostatics. PET-MAD's energies favour large dipoles more than r²SCAN's do, so it probably exaggerates differences between layers. The slab's free faces can set its gap. The melt's height is fixed by an assumed volume for each oxide, which the added thickness mostly repeats.", "note": "This is one small glass. Its step scatters from glass to glass by 0.6 to 1.2 V, depending on the layer, so only the mean of many is a prediction. A state's shares are of its weight inside VASP's PAW spheres, and another division would give other shares.", "zero_of_the_shifts": "The blank only adds HfO₂ to HfO₂, which should shift nothing, yet its vacuum step lies 0.26 ± 0.05 V from that of the stack with no layer, for an unknown cause. So the zero of these shifts is unsure by about that much, and those from the blank were mostly more negative than the measured ones.", "threshold_shift_of_all_cells_V": {"mean": -1.005, "standard_error": 0.079, "cells": 126, "mean_from_the_stack_with_no_layer": -0.74}, "r2SCAN": {"vacuum_step_hafnia_less_silica_eV": -0.005, "slab_gap_eV": 3.513, "highest_filled_state_shares": {"O": 0.91, "Si": 0.0, "Hf": 0.04, "Ba": 0.04, "Gd": 0.0}, "lowest_empty_state_shares": {"O": 0.52, "Si": 0.38, "Hf": 0.04, "Ba": 0.05, "Gd": 0.02}, "threshold_shift_V": -1.786, "largest_force_left_eV_per_angstrom": 0.117, "dopants": {"Ba": {"effective_coordination_number": 5.49, "oxygen_bond_angstrom": 2.698, "share_of_its_oxygens_on_Si": 0.36, "share_of_its_oxygens_on_Hf": 0.68}, "Gd": {"effective_coordination_number": 5.27, "oxygen_bond_angstrom": 2.265, "share_of_its_oxygens_on_Si": 0.33, "share_of_its_oxygens_on_Hf": 0.75}}, "Si_O_Si_bridges": 44, "oxygens_on_one_Si": 8, "O_O_bonds": 0}, "structure_from_the_learned_potentials": {"cell_angstrom": [10.5, 10.5, 29.0], "elements": "O O Si O Si O Si O O O O Si O Si O O Si O O O O O O Si O O O O Si O O O Si Si Si O O Si O O Si O Si O O Si Si O O Si O Si Si O Si Si O O O O O O O O O O O Si O O Si Si Hf O O Hf O Hf Hf O O O O O O Hf O Hf O O O O O Hf Hf O Hf Hf O O Hf Hf O O Hf Hf Hf O O Hf O Hf O O O O O O Hf Hf O O O Hf O Hf O O O O O O O O O O O O Hf O O O Hf Hf Ba Ba O O Ba O O Ba O O O Ba Gd O O Gd Ba", "tags": "11100011000100101010111111001111011110100100110001010000101110011011010122222211221222221121222212211121121121211122221212121121112111112112112111111111111111111", "positions_angstrom": [[7.122, 5.752, 10.39], [3.595, 6.365, 9.311], [0.426, 6.202, 10.654], [10.055, 2.446, 8.841], [4.059, 4.326, 5.891], [10.076, 6.903, 7.682], [3.941, 7.876, 9.919], [8.576, 1.998, 13.062], [9.13, 8.247, 5.804], [6.52, 6.773, 7.646], [8.006, 0.011, 5.736], [2.942, 6.619, 12.525], [5.602, 4.932, 5.825], [1.937, 6.441, 5.583], [1.003, 7.402, 9.673], [5.473, 0.71, 6.473], [7.972, 5.906, 11.795], [7.048, 4.171, 7.878], [9.962, 7.625, 14.119], [9.766, 10.467, 7.589], [8.998, 0.325, 10.082], [5.509, 8.022, 9.667], [3.338, 9.348, 9.355], [3.331, 0.517, 9.253], [5.22, 4.229, 9.572], [9.52, 6.306, 11.472], [3.003, 5.303, 5.045], [2.064, 6.485, 7.208], [8.097, 9.658, 10.829], [7.785, 4.534, 12.671], [2.665, 3.839, 9.81], [4.666, 0.807, 12.69], [3.913, 1.186, 6.317], [8.568, 8.157, 13.584], [6.857, 4.374, 9.508], [6.66, 10.327, 11.204], [1.592, 6.022, 11.752], [9.46, 9.825, 6.099], [7.509, 7.097, 12.806], [7.665, 1.368, 7.93], [1.809, 9.397, 5.84], [7.98, 8.337, 9.833], [6.841, 5.403, 6.822], [6.835, 9.361, 7.849], [8.786, 9.284, 12.294], [9.816, 3.565, 9.948], [6.793, 7.977, 8.705], [0.389, 10.054, 5.315], [3.007, 0.001, 5.608], [5.552, 1.023, 11.385], [3.948, 2.685, 5.599], [3.759, 4.753, 8.989], [1.074, 7.456, 8.043], [0.328, 6.162, 5.278], [9.141, 1.09, 8.605], [9.542, 6.713, 6.156], [4.704, 1.061, 9.977], [3.537, 4.511, 7.372], [6.257, 2.519, 11.685], [4.357, 1.299, 16.036], [0.016, 4.985, 9.622], [3.166, 1.264, 7.763], [1.465, 8.93, 7.403], [8.185, 3.55, 10.114], [3.616, 7.766, 11.498], [2.218, 7.992, 5.078], [2.71, 7.463, 13.872], [7.337, 2.948, 12.921], [8.254, 5.712, 6.043], [2.069, 1.191, 10.07], [6.946, 0.243, 6.979], [1.963, 2.7, 10.75], [9.762, 8.8, 23.518], [2.759, 2.302, 21.949], [8.008, 4.706, 23.944], [8.011, 0.892, 22.429], [9.757, 2.304, 21.946], [4.51, 0.892, 22.432], [1.46, 4.869, 18.362], [8.107, 0.764, 20.385], [2.759, 7.55, 21.933], [1.01, 9.944, 23.95], [9.14, 7.353, 17.319], [8.014, 9.948, 23.95], [9.761, 5.023, 22.13], [6.261, 8.801, 23.522], [6.259, 10.277, 22.14], [1.012, 6.138, 22.412], [9.767, 1.886, 18.748], [7.97, 6.404, 20.288], [4.507, 9.948, 23.955], [0.55, 8.699, 19.228], [9.766, 7.55, 21.93], [2.761, 3.556, 23.53], [6.26, 3.559, 23.526], [8.008, 2.262, 23.902], [2.561, 1.998, 19.735], [9.759, 3.556, 23.528], [9.762, 10.277, 22.134], [1.029, 0.774, 20.338], [4.403, 10.175, 17.556], [9.974, 1.722, 16.751], [4.512, 2.26, 23.906], [3.001, 3.38, 18.182], [7.777, 8.868, 17.064], [1.01, 0.891, 22.428], [9.596, 3.418, 20.022], [1.041, 6.304, 20.152], [1.01, 7.502, 23.888], [9.632, 7.093, 19.354], [1.011, 4.7, 23.946], [2.576, 2.286, 16.442], [3.062, 6.148, 18.394], [4.478, 1.453, 20.286], [6.26, 5.024, 22.124], [8.013, 7.508, 23.884], [6.256, 2.303, 21.945], [2.762, 5.02, 22.132], [2.821, 7.492, 19.805], [8.011, 6.141, 22.41], [3.93, 9.028, 19.22], [4.512, 4.705, 23.946], [9.483, 10.277, 17.34], [2.76, 8.799, 23.52], [1.182, 3.509, 19.994], [6.384, 1.88, 16.078], [1.006, 2.257, 23.903], [4.579, 6.633, 20.381], [7.711, 8.636, 14.889], [0.732, 3.308, 16.939], [6.262, 7.553, 21.932], [3.256, 3.625, 15.166], [1.019, 1.102, 15.541], [6.149, 10.418, 18.77], [8.361, 2.49, 16.024], [7.626, 3.416, 19.936], [4.514, 7.507, 23.884], [6.304, 7.769, 17.774], [6.433, 1.723, 19.708], [2.76, 10.275, 22.137], [6.51, 10.438, 16.249], [6.096, 2.597, 17.889], [4.511, 6.139, 22.411], [9.825, 10.34, 19.455], [5.012, 9.18, 14.014], [3.626, 6.137, 15.849], [6.296, 2.957, 14.227], [9.818, 4.998, 18.747], [6.11, 5.173, 18.904], [3.747, 8.884, 16.279], [3.952, 5.387, 12.824], [9.546, 5.353, 15.69], [1.16, 5.995, 16.683], [2.475, 2.564, 12.241], [2.71, 0.798, 18.023], [0.211, 0.906, 12.89], [4.178, 3.264, 13.288], [0.337, 2.976, 11.094], [8.386, 8.851, 19.303], [6.17, 8.465, 19.888], [0.998, 8.616, 16.158]]}, "structure_after_r2SCAN": {"cell_angstrom": [10.5, 10.5, 29.0], "elements": "O O Si O Si O Si O O O O Si O Si O O Si O O O O O O Si O O O O Si O O O Si Si Si O O Si O O Si O Si O O Si Si O O Si O Si Si O Si Si O O O O O O O O O O O Si O O Si Si Hf O O Hf O Hf Hf O O O O O O Hf O Hf O O O O O Hf Hf O Hf Hf O O Hf Hf O O Hf Hf Hf O O Hf O Hf O O O O O O Hf Hf O O O Hf O Hf O O O O O O O O O O O O Hf O O O Hf Hf Ba Ba O O Ba O O Ba O O O Ba Gd O O Gd Ba", "tags": "11100011000100101010111111001111011110100100110001010000101110011011010122222211221222221121222212211121121121211122221212121121112111112112112111111111111111111", "positions_angstrom": [[7.082, 5.778, 10.319], [3.589, 6.376, 9.288], [0.412, 6.223, 10.616], [10.055, 2.446, 8.841], [4.059, 4.326, 5.891], [10.076, 6.903, 7.682], [3.93, 7.9, 9.876], [8.606, 2.007, 12.879], [9.13, 8.247, 5.804], [6.52, 6.773, 7.646], [8.006, 0.011, 5.736], [2.898, 6.686, 12.456], [5.602, 4.932, 5.825], [1.937, 6.441, 5.583], [0.999, 7.44, 9.661], [5.473, 0.71, 6.473], [7.946, 5.945, 11.71], [7.048, 4.171, 7.878], [9.942, 7.589, 13.939], [9.766, 10.467, 7.589], [9.029, 0.324, 10.058], [5.503, 8.033, 9.655], [3.343, 9.367, 9.291], [3.324, 0.526, 9.238], [5.206, 4.231, 9.553], [9.485, 6.338, 11.367], [3.003, 5.303, 5.045], [2.064, 6.485, 7.208], [8.102, 9.665, 10.767], [7.808, 4.569, 12.572], [2.665, 3.841, 9.798], [4.73, 0.889, 12.593], [3.913, 1.186, 6.317], [8.557, 8.167, 13.453], [6.843, 4.366, 9.503], [6.664, 10.338, 11.089], [1.563, 6.026, 11.715], [9.46, 9.825, 6.099], [7.458, 7.145, 12.682], [7.665, 1.368, 7.93], [1.809, 9.397, 5.84], [7.998, 8.331, 9.795], [6.841, 5.403, 6.822], [6.835, 9.361, 7.849], [8.801, 9.298, 12.202], [9.839, 3.597, 9.916], [6.793, 7.977, 8.705], [0.389, 10.054, 5.315], [3.007, 0.001, 5.608], [5.597, 1.066, 11.278], [3.948, 2.685, 5.599], [3.752, 4.763, 8.988], [1.074, 7.456, 8.043], [0.328, 6.162, 5.278], [9.141, 1.09, 8.605], [9.542, 6.713, 6.156], [4.711, 1.085, 9.899], [3.537, 4.511, 7.372], [6.333, 2.555, 11.491], [4.304, 1.392, 15.753], [0.055, 5.003, 9.567], [3.166, 1.264, 7.763], [1.465, 8.93, 7.403], [8.219, 3.611, 10.072], [3.53, 7.851, 11.43], [2.218, 7.992, 5.078], [2.632, 7.527, 13.785], [7.38, 2.973, 12.767], [8.254, 5.712, 6.043], [2.058, 1.193, 10.047], [6.946, 0.243, 6.979], [1.956, 2.704, 10.73], [9.683, 8.825, 23.162], [2.68, 2.328, 21.593], [7.928, 4.732, 23.588], [7.932, 0.918, 22.073], [9.678, 2.33, 21.59], [4.43, 0.918, 22.076], [1.405, 4.924, 18.07], [8.025, 0.781, 20.043], [2.68, 7.576, 21.577], [0.931, 9.97, 23.594], [9.101, 7.411, 17.037], [7.934, 9.974, 23.594], [9.682, 5.048, 21.774], [6.182, 8.827, 23.166], [6.18, 10.302, 21.784], [0.933, 6.163, 22.056], [9.714, 1.927, 18.471], [7.898, 6.421, 19.951], [4.428, 9.973, 23.599], [0.492, 8.731, 18.93], [9.686, 7.576, 21.574], [2.682, 3.581, 23.175], [6.181, 3.584, 23.17], [7.929, 2.288, 23.546], [2.479, 2.057, 19.427], [9.68, 3.582, 23.172], [9.683, 10.302, 21.778], [0.972, 0.804, 20.005], [4.313, 10.284, 17.291], [9.938, 1.757, 16.493], [4.433, 2.286, 23.55], [2.953, 3.448, 17.91], [7.727, 8.926, 16.842], [0.931, 0.917, 22.072], [9.526, 3.491, 19.713], [0.974, 6.337, 19.827], [0.931, 7.527, 23.532], [9.56, 7.136, 19.047], [0.932, 4.726, 23.59], [2.517, 2.365, 16.179], [2.981, 6.229, 18.1], [4.398, 1.47, 19.931], [6.181, 5.049, 21.768], [7.934, 7.534, 23.528], [6.176, 2.329, 21.59], [2.683, 5.046, 21.776], [2.714, 7.57, 19.49], [7.932, 6.167, 22.054], [3.841, 9.086, 18.895], [4.433, 4.73, 23.59], [9.435, 10.325, 17.06], [2.681, 8.824, 23.164], [1.093, 3.543, 19.68], [6.346, 1.902, 15.83], [0.927, 2.283, 23.547], [4.478, 6.681, 20.048], [7.708, 8.689, 14.72], [0.68, 3.346, 16.681], [6.183, 7.579, 21.576], [3.22, 3.76, 14.987], [0.981, 1.175, 15.256], [6.092, 10.461, 18.43], [8.311, 2.504, 15.806], [7.568, 3.432, 19.618], [4.435, 7.533, 23.528], [6.269, 7.745, 17.444], [6.37, 1.756, 19.403], [2.681, 10.301, 21.781], [6.442, 10.466, 15.959], [6.02, 2.64, 17.606], [4.432, 6.165, 22.055], [9.764, 10.391, 19.163], [5.028, 9.231, 13.867], [3.699, 6.237, 15.693], [6.317, 3.008, 14.037], [9.76, 5.051, 18.42], [6.008, 5.183, 18.62], [3.706, 8.984, 16.028], [3.973, 5.5, 12.685], [9.512, 5.333, 15.47], [1.134, 6.014, 16.398], [2.455, 2.529, 12.216], [2.61, 0.877, 17.711], [0.242, 0.825, 12.749], [4.194, 3.359, 13.153], [0.344, 3.018, 11.066], [8.327, 8.891, 18.99], [6.069, 8.495, 19.568], [0.954, 8.614, 15.943]]}, "run_times": ["melt and quench of 2 cells with the learned potential PET-MAD, 64 runs (161 atoms): 1,948 to 7,378 s each on 4 vCPUs (AMD EPYC, Intel Xeon).", "r²SCAN relaxation in VASP, 126 runs (161 atoms): 1,208 to 7,001 s each on 16 vCPUs (AMD EPYC, Intel Xeon).", "HSE06 single point in VASP, 4 runs (161 atoms): 1,937 to 2,268 s each on 16 vCPUs (AMD EPYC)."]}